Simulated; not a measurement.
{"formula": "Mg2Ag5Al", "space_group": "Pbam", "property": "Bader charges", "method": {"name": "r²SCAN, with Bader's analysis of the density", "program": "our DFT code", "known_error": "In our tests on over 100 crystals, our DFT code's and VASP's mean charges of an element differed by 0.01 e in the median, and by about 0.3 e at most, in perchlorates, where our DFT code's match a calculation with all the electrons."}, "notes": ["Sites are numbered by element in the order of the structure's list, and are given only where an element's atoms differ by 0.05 e or more.", "A Bader charge is not an oxidation state: in a salt it's usually smaller, and in an alloy it also counts how the atoms share the space.", "Our own script averages the atoms' charges, and gives any maximum of the density on a bond between two like atoms of a non-metal or metalloid to those atoms.", "Electrons between the atoms, as in an electride, count as an atom's unless the density has a maximum there."], "values": {"mean_charges_e": {"Mg": 1.58, "Ag": -0.83, "Al": 0.98}, "charges_of_unlike_sites_e": {"Ag1": -0.84, "Ag2": -0.96, "Ag3": -0.69}, "mean_basin_volumes_Å3": {"Mg": 6.0, "Ag": 22.6, "Al": 12.3}}, "structure": {"cell": {"a": 5.657, "b": 11.169, "c": 4.35}, "sites": [["Mg", "4g", 0.186, 0.1346, 0], ["Ag", "2b", 0, 0, 0.5], ["Ag", "4g", 0.1879, 0.3893, 0], ["Ag", "4h", 0.073, 0.7441, 0.5], ["Al", "2d", 0, 0.5, 0.5]], "relaxed_in": "r²SCAN", "starting_structure": "a calculated one from the Alexandria database"}, "ground_state": {"method": "r²SCAN", "program": "our DFT code", "energy_above_hull_meV_per_atom": 10, "magnetic_order": "none"}, "run_times": {"this_property": ["Our DFT code, r²SCAN single point with Bader charges (16 atoms, 336 k-points): 17 s on 16 vCPUs (AMD EPYC)."]}}